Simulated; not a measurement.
{"step": "Me-amd* + NH3* → HMe-amd* + NH2*", "abbreviations": {"HMe-amd": "N,N'-dimethylacetamidine, C4H10N2", "Me-amd": "N,N'-dimethylacetamidinate, C4H9N2"}, "face": "Ru(10-15)", "about": "Part of a network of reactions for the thermal atomic layer deposition of Ru on itself. The slab was cut from the crystal at rev-vdW-DF2's lattice (a = 2.711, c = 4.276 Å), and is 7.2 Å thick, with its lowest 50% of atoms held. It has narrow (0001) terraces, between steps of both close-packed sorts. In rev-vdW-DF2's tests of this slab with Cl, CO and an adatom, a finer k-mesh than the energies' moved an energy of adsorption by up to 0.01 eV (0.6%), a wider cell (where the site was the same) by 0.01 eV (0.6%), and more held layers by 0.13 eV (7.0%), where the percentages are of those energies' mean size.", "method": "Plane-wave PAW DFT in our DFT code. rev-vdW-DF2 made the structures and vibrations, from starts that learned potentials proposed, and r²SCAN+rVV10, optB88-vdW and RPBE are single points on those structures. optB88-vdW is close kin to rev-vdW-DF2, so their agreement shows little, and RPBE has no dispersion, so it binds large fragments too weakly. A star marks what is adsorbed. Each fragment is alone in its cell on a clean face, where a film that grows is crowded and rough. Energies are electronic, with no zero-point energy unless they say so. The slab is Ru80, with its lowest 40 atoms held, in a cell of 1.35 nm² by 25 Å, with a dipole correction. Its k-mesh is 2×2 shifted for structures and 3×3 for energies, which are extrapolated from a Gaussian smearing of 0.2 eV. Each energy had a search for lower electronic states. rev-vdW-DF2's also tested for a magnet, and the other methods have spin only where it found one. Wavenumbers are with the slab held still, so by the reduced mass the stretch of a bond to one of its atoms is too low, by up to about half where that atom is much the lighter. Reactants and products are each at their lowest found, and apart, from runs that aren't among those timed here. Atoms count as bonded within 1.22 times the sum of their covalent radii plus 0.1 Å, and hollows of different stacking aren't told apart.", "search": "The learned potential PET-MAD began 18 scans and 40 guesses with the bonds half made, and refined the lowest, which it also tried at 24 other places. Another learned potential climbed from 32 copies of the lowest tops. DFT tried 3 of the lowest paths, and a lower one may exist. Moves between sites and conformers are taken to be faster than the step. One calculator jumped between all these structures, which is the likely cause of any warning on its trajectory's energy.", "known_errors": ["Against 15 barriers of small molecules on Ru, Rh, Ir and NiAl, derived from measurements (three are those of functionals that match molecular beams, one of them RPBE), the mean absolute error was 0.41 eV (46% of the mean size) in rev-vdW-DF2, 0.50 (55%) in r²SCAN+rVV10, 0.35 (39%) in optB88-vdW and 0.16 (18%) in RPBE. On average rev-vdW-DF2 put the 7 from the gas 0.56 eV (77%) too low, the 5 splittings on the surface 0.29 eV (31%) too low and the 3 recombinations 0.28 eV (22%) too high. In rev-vdW-DF2, 29 differences between them of over 0.2 eV (0.87 on average) were 58% off, and 86% had the right sign. So rev-vdW-DF2 missed our pass mark (0.2 eV and 25%, with differences under 50% off and 85% right in sign). RPBE met it. Trends between faces are barely tested. No measured case had a halogen, a precursor or a large ligand, or was on Mo or a silicide.", "A random 162 steps were searched again on PET-MAD alone, about three times as hard and from another seed. In rev-vdW-DF2 its top was over 0.1 eV lower (about 14% of a typical barrier) in 24, and that much higher in 11. Only 10 of the lower ones were converged saddles that lead to the products, and those were at most 0.5 eV lower.", "As a test of the program alone, VASP made r²SCAN+rVV10 single points on the same structures for 1099 steps of smaller fragments without spin. Its barriers differed from our DFT code's by a mean 0.004 eV (0.6% of their mean size), and by at most 0.03."], "outcome": "The top is a saddle that was converged on DFT's forces, with a negative curvature along its mode. DFT relaxations from its two sides gave the structures before and after it. Those could stop at 0.05 eV/Å, so either may be a shelf and no true minimum.", "top_above_the_reactants_eV": {"rev-vdW-DF2": 0.85, "r²SCAN+rVV10": 0.93, "optB88-vdW": 0.88, "RPBE": 1.01, "range": "0.16 eV, 17% of their mean size (0.08 eV without RPBE)"}, "reaction_energy_eV": {"rev-vdW-DF2": -0.18, "r²SCAN+rVV10": -0.15, "optB88-vdW": -0.11, "RPBE": 0.11, "range": "0.29 eV, 211% of their mean size (0.07 eV without RPBE)", "signs": "differ, but only by RPBE's"}, "rates": {"about": "By transition-state theory, at kT/h over the highest in free energy of the top and the two sides, with no tunnelling, diffusion or count of equivalent paths. Where two fragments meet, a constant is per site, and is to be multiplied by both coverages. The adsorbate's atoms vibrate harmonically on a rigid slab, with imaginary modes and those under 50 cm⁻¹ raised to that, which understates the entropy of what is loosely bound.", "°C": [200, 300, 400], "forward": {"rev-vdW-DF2_zero_point_change_to_the_top_eV": -0.15, "rev-vdW-DF2_prefactor_over_the_top_at_300_°C_per_s": "2.1e+11", "log10_rate_constant_per_s": {"rev-vdW-DF2": [3.8, 5.1, 6.0], "r²SCAN+rVV10": [2.9, 4.4, 5.4], "optB88-vdW": [3.5, 4.9, 5.8], "RPBE": [2.1, 3.7, 4.9], "range": [1.7, 1.4, 1.1], "range_without_RPBE": [0.9, 0.7, 0.6]}}, "backward": {"rev-vdW-DF2_zero_point_change_to_the_top_eV": -0.17, "rev-vdW-DF2_prefactor_over_the_top_at_300_°C_per_s": "2.4e+13", "log10_rate_constant_per_s": {"rev-vdW-DF2": [4.2, 5.8, 7.0], "r²SCAN+rVV10": [3.6, 5.4, 6.6], "optB88-vdW": [4.6, 6.2, 7.3], "RPBE": [5.5, 7.0, 8.0], "range": [1.9, 1.6, 1.4], "range_without_RPBE": [1.0, 0.8, 0.7]}}}, "in_rev-vdW-DF2": {"apart": {"Me-amd*": "N to 1 Ru (×2)", "NH3*": "N to 1 Ru", "HMe-amd*": "N to 2 Ru; C to 1 Ru; N to 1 Ru", "NH2*": "N to 2 Ru"}, "along_the_path": {"before": {"eV_against_the_top_on_the_structures_mesh": -0.26, "parting_N16–H17_Å": 1.05, "forming_N5–H17_Å": 1.9, "bonded": "N to 1 Ru (×3); C to 1 Ru"}, "top": {"eV_against_the_top_on_the_structures_mesh": 0.0, "parting_N16–H17_Å": 1.36, "forming_N5–H17_Å": 1.25, "bonded": "N to 1 Ru (×3); C to 1 Ru"}, "after": {"eV_against_the_top_on_the_structures_mesh": -0.7, "parting_N16–H17_Å": 3.37, "forming_N5–H17_Å": 1.02, "bonded": "N to 1 Ru (×2); C to 1 Ru; N to 2 Ru"}}, "at_the_top": {"bonds_to_the_slab_Å": {"N5–Ru(s)": [2.09], "C6–Ru(s)": [2.23], "N11–Ru(s)": [1.98], "N16–Ru(s)": [2.09]}, "own_bonds_Å": {"C1–N5": 1.46, "N5–C6": 1.41, "C6–C7": 1.51, "C6–N11": 1.4, "N11–C12": 1.46, "N5–H17": 1.25}, "bader_charge_e": -0.48, "bader_charges_e": {"C1": 0.32, "N5": -1.05, "C6": 0.66, "C7": 0.02, "N11": -1.0, "C12": 0.33, "N16": -1.09}, "work_function_eV": {"clean": 4.87, "with_it": 4.0}, "d_band_centre_of_the_bonded_atoms_when_clean_eV": -1.32, "largest_move_of_a_slab_atom_Å": 0.07, "wavenumbers_cm-1": "1127i 59 62 111 118 150 161 170 186 208 244 250 299 327 376 399 432 444 484 580 621 690 739 765 908 990 1034 1047 1059 1090 1112 1141 1237 1263 1337 1345 1385 1389 1404 1412 1419 1420 1430 1432 1502 1638 2884 2901 2908 2943 2976 2981 2984 3011 3034 3338 3424", "structure_Å": "C1 0.00 0.00 2.54; H2 0.68 0.84 2.34; H3 0.43 -0.91 2.10; H4 -0.11 -0.14 3.63; N5 -1.30 0.33 1.95; C6 -2.31 -0.64 1.80; C7 -3.69 -0.27 2.27; H8 -4.46 -0.86 1.75; H9 -3.79 -0.44 3.35; H10 -3.91 0.79 2.06; N11 -1.95 -1.99 1.73; C12 -2.74 -2.97 2.47; H13 -3.78 -3.04 2.09; H14 -2.76 -2.71 3.54; H15 -2.27 -3.96 2.35; N16 -2.01 2.82 1.98; H17 -1.68 1.51 2.13; H18 -1.37 3.45 2.48; H19 -2.96 3.02 2.31; Ru(s) -1.62 0.26 -0.11; Ru(s) -1.28 -2.38 -0.09; Ru(s) -1.84 2.99 -0.10"}}, "run_times": ["a search for a fragment's poses with the learned potential PET-MAD (95 atoms): 1,066 s on 16 vCPUs (Intel Xeon).", "a search for a step's saddles with the learned potential PET-MAD (99 atoms): 1,158 s on 16 vCPUs (AMD EPYC).", "rev-vdW-DF2 search for a saddle and its ends in our DFT code, with the learned potential PET-MAD choosing the steps (99 atoms): 1,636 s on 16 vCPUs (Intel Xeon).", "rev-vdW-DF2 relaxation of a slab in our DFT code (80 atoms): 45 s on 16 vCPUs (AMD EPYC).", "rev-vdW-DF2 single point on a slab in our DFT code, with a search for lower electronic states, 3 runs (80 to 99 atoms): 31 to 504 s each on 16 vCPUs (AMD EPYC).", "r²SCAN+rVV10 single point on a slab in our DFT code, with a search for lower electronic states, 2 runs (80 to 99 atoms): 170 to 295 s each on 16 vCPUs (AMD EPYC).", "optB88-vdW single point on a slab in our DFT code, with a search for lower electronic states, 2 runs (80 to 99 atoms): 45 to 74 s each on 16 vCPUs (AMD EPYC).", "RPBE single point on a slab in our DFT code, with a search for lower electronic states, 2 runs (80 to 99 atoms): 39 to 86 s each on 16 vCPUs (AMD EPYC, Intel Xeon).", "searches for saddles and their ends with a learned potential, and not DFT (99 atoms): 27 s on one shared H100.", "rev-vdW-DF2 force constants of an adsorbate by finite differences in our DFT code, 4 runs (99 atoms): 678 to 2,099 s each on 16 vCPUs (AMD EPYC, Intel Xeon)."]}